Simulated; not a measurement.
{"formula": "CrAl5", "space_group": "P6_322", "property": "magnetic ground state among collinear orders", "method": {"name": "r²SCAN", "program": "dft", "known_error": "On metals of V to Ni other than oxides and halides in our tests, it told rightly whether a magnet has a net moment or is an antiferromagnet in 82 of 96, made strong magnets' net moments 14% too large on average, and gave moments to 13 of 22 that have no magnetic order. Its competing phases and elements may have used any of our builds. Put on one zero, their energies agreed within 0.13 meV per atom in nine of ten, but about one magnetic run in fifty ended in another state."}, "notes": ["The moments are spins alone, and a site's is that within a sphere whose radius is about 0.4 of its atom's shortest bond.", "A label such as Al1 counts that element's sites, in the structure's order.", "r²SCAN puts the magnetic metals Cr, Fe and Co too low in energy beside many of their compounds, so one that has been made can seem unstable, most of all where that element is among its competing phases.", "Plain r²SCAN's moments in the antiferromagnetic metals that we tested were about right where the measured ones are large, but 1 to 2 μB too high where those are about 2 μB or less. Plain r²SCAN also gives moments, small or large, to many metals that have no magnetic order."], "caution": "Some of these results are doubtful; see the notes after them.", "values": {"magnetic_order": "antiferromagnetic", "kind_of_order_is_decided_in_this_method": true, "net_moment_μB_per_formula_unit": 0.0, "site_moments_μB": {"Cr": [2.34, -2.34], "Al1": [0.03, -0.03], "Al3": [0.06, -0.06, 0.0]}, "list_of_orders": [{"order": "the ground state's order (spins opposed in 2/3 of the Cr–Cr pairs at 4.78 Å and half at 5.16 Å)", "energy_meV_per_magnetic_atom": -69}, {"order": "spins opposed in none of the Cr–Cr pairs at 4.78 Å and all at 5.16 Å (1.7 μB on Cr)", "energy_meV_per_magnetic_atom": -67}, {"order": "spins opposed in 2/3 of the Cr–Cr pairs at 4.78 Å and 2/3 at 5.16 Å (1.8 μB on Cr)", "energy_meV_per_magnetic_atom": -53}, {"order": "spins opposed in 2/3 of the Cr–Cr pairs at 4.78 Å and 1/3 at 5.16 Å (1.8 μB on Cr)", "energy_meV_per_magnetic_atom": -52}, {"order": "parallel spins (0.5 μB on Cr)", "energy_meV_per_magnetic_atom": 0}]}, "structure": {"cell": {"a": 4.83, "c": 8.849}, "sites": [["Cr", "2c", "1/3", "2/3", 0.25], ["Al", "2b", 0, 0, 0.25], ["Al", "2d", "1/3", "2/3", 0.75], ["Al", "6g", 0.6602, 0, 0]], "relaxed_in": "r²SCAN", "starting_structure": "a guess, made by putting other elements into another crystal's structure, and relaxing or resizing it with learned potentials"}, "ground_state": {"method": "r²SCAN", "program": "dft", "energy_above_hull_meV_per_atom": 46}, "notes_on_the_results": {"notes": ["By their coarse meshes of k-points, the list's energies can be several meV off.", "Spins are opposed in 2/3 of the Cr–Cr pairs at 4.83 Å and in half at 5.23 Å.", "This is the lowest state found from 13 collinear starts. The list's distances and energies, per Cr, are from rougher runs with fewer k-points, on the structure relaxed from parallel spins. With the two compared states relaxed and with the full k-points, this state lies 105 meV per Cr below parallel spins. The list leaves out further states, from −34 up.", "In its magnetic order, a distortion strains the crystal by up to 0.8% and shifts atoms by up to 0.02 Å, which is averaged out in the structure that is given."]}}